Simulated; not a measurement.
{"formula": "SrSnSiO5", "space_group": "C2/c", "property": "large polarons", "method": {"name": "r²SCAN, by Fröhlich's model and Feynman's solution of it, from the band masses, the Born charges and the vibrations at Γ", "program": "dft", "known_error": "In our tests on six simple semiconductors and halides, the electrons' coupling lay within 20% of the value that follows from measurements in five (listed by Devreese, arXiv:cond-mat/0004497) and was half of it in CuCl (whose measured phonon we took from memory), and holes, edges of d or f bands and compounds of Pb, Bi or Po weren't tested."}, "notes": ["Spin–orbit coupling is left out. Where an edge is made of the levels of Sn, other than s levels, it can change that carrier's mass severalfold, and the other values change with the mass.", "Masses are in electron masses, at the polar phonons' energy from each band edge, and α is the Fröhlich coupling. The model leaves out short-range forces, which can trap a carrier whatever its α.", "Here k is in the reciprocal vectors of the cell that is given.", "The remaining notes are on the crystal's structure and ground state.", "The gap in r²SCAN is typically 20 to 30% too narrow, by our tests."], "caution": "Some of these results are doubtful; see the notes after them.", "values": {"electron_frohlich_coupling": 2.64, "electron_polaron_binding_meV": 139, "electron_polaron_mass_m_e": 0.74, "hole_frohlich_coupling": null, "hole_polaron_binding_meV": null, "hole_polaron_mass_m_e": null, "mean_longitudinal_polar_phonon_meV": 51}, "structure": {"cell": {"a": 6.823, "b": 9.149, "c": 7.228, "beta": 113.55}, "sites": [["Sr", "4e", 0, 0.3383, 0.25], ["Sn", "4a", 0, 0, 0], ["Si", "4e", 0, 0.686, 0.25], ["O", "4e", 0, 0.079, 0.25], ["O", "8f", 0.1, 0.2109, 0.6223], ["O", "8f", 0.1796, 0.4239, 0.9085]], "relaxed_in": "r²SCAN", "starting_structure": "a calculated one from the Alexandria database"}, "ground_state": {"method": "r²SCAN", "program": "dft", "energy_above_hull_meV_per_atom": 7, "magnetic_order": "none"}, "notes_on_the_results": {"notes": ["ε∞ is 3.22 and ε₀ is 12.1, and 1/ε∞ − 1/ε₀, as a mean over directions, is 0.225. The longitudinal polar modes that screen most lie between 9 and 120 meV. One mean stands for them only roughly.", "Electrons, at Γ: the conductivity mass is 0.43, and α uses ⟨√m⟩² = 0.44. Summed over the polar modes, α is 2.64, and with a mean phonon of 51 meV the length √(ħ/2mω) is 13.1 Å. The polaron is bound by 139 meV, and its mass is 0.74.", "Holes, at the zone-boundary point k = (0.5, 0.5, 0): the conductivity mass is 2.7, and α uses ⟨√m⟩² = 3.9. Summed over the polar modes, α is 7.37, and with a mean phonon of 54 meV the length √(ħ/2mω) is 4.2 Å. The polaron is bound by 468 meV, and its mass is 1400. With the band's anisotropy, the coupling is taken to add to the polaron's mass as α = 13.64 would in a round band. By direction and band, the masses run from about 1.0 to 160 or more, so one mass stands for them only roughly. The polaron's binding and mass are unsure, since so strongly coupled a carrier may well trap itself and hop, which a large polaron's model doesn't describe. None of these numbers for the holes counts as a value, since in r²SCAN another valley at a point near k = (0.43, 0.01, 0.01), or a flat stretch of the band, lies within 0.05 eV of their edge, and the model leaves that out."]}, "run_times": {"this_property": ["r²SCAN DFPT Γ-point phonons, permittivity and Born charges with their ground state (16 atoms, 48 k-points, further k-points of its own for the field's response): 31 s on 16 vCPUs (AMD EPYC).", "r²SCAN single point with band energies, 2 runs (16 atoms, 48 k-points): 9 s (bands at 105 k-points) and 11 s (bands at 189 k-points) on 16 vCPUs (AMD EPYC).", "r²SCAN single point with band energies, 2 runs (16 atoms, 48 k-points, bands at 15 k-points): 10 to 11 s each on 4 vCPUs (AMD EPYC).", "Together these used 15 vCPU-minutes."]}}